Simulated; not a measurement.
{"formula": "CaIn5", "space_group": "Immm", "property": "plasma frequency and Fermi velocity", "method": {"name": "r²SCAN", "program": "The DFT code and BoltzTraP2 26.3.1", "known_error": "In our tests on 28 metals, its plasma frequencies missed the measured ones by 13% in the median and were mostly too high, most of all in the magnets Fe and FeSn, at 1.7 and 2.6 times the measured."}, "notes": ["BoltzTraP2 interpolated the bands from 1586 irreducible k-points. The sums over the Fermi surface are at 300 K, without spin–orbit coupling. The plasma frequency is Drude's, unscreened. All electrons are taken to have one mean free path λ, which isn't calculated. Correlations that make electrons heavier are left out."], "values": {"plasma_frequency_eV": 6.37, "rms_fermi_velocity_1e5_m_per_s": 9.87, "resistivity_times_mean_free_path_1e-16_ohm_m2": 12.4, "lowest_plasma_frequency_eV": 6.08, "highest_plasma_frequency_eV": 6.6, "resistivity_times_mean_free_path_along_best_axis_1e-16_ohm_m2": 12.0, "resistivity_times_mean_free_path_along_worst_axis_1e-16_ohm_m2": 13.3}, "structure": {"cell": {"a": 5.16, "b": 6.559, "c": 9.259}, "sites": [["Ca", "2a", 0, 0, 0], ["In", "2d", 0.5, 0, 0.5], ["In", "8l", 0, 0.2474, 0.3337]], "relaxed_in": "r²SCAN", "starting_structure": "a calculated one from the Alexandria database"}, "ground_state": {"method": "r²SCAN", "program": "dft", "energy_above_hull_meV_per_atom": 35, "magnetic_order": "none"}, "notes_on_the_results": {"notes": ["The plasma frequency is 6.60 eV along b, 6.42 along c and 6.08 along a, with a root mean square of 6.37. On their own k-mesh, these sums have 0.42 states per eV and atom at the Fermi level.", "The resistivity times λ is 12.0 × 10⁻¹⁶ Ω m² along c, 12.0 along b and 13.3 along a, with a harmonic mean of 12.4."]}, "run_times": {"this_property": ["r²SCAN single point with band energies (6 atoms, 288 k-points, bands at 102 k-points): 17 s on 4 vCPUs (Intel Xeon).", "r²SCAN single point with band energies, 6 runs (6 atoms, 288 k-points): from 8 s (bands at 231 k-points) to 20 s (bands at 1,586 k-points) on 16 vCPUs, summing to 76 s.", "BoltzTraP2, band interpolation and Boltzmann transport, 4 runs (6 atoms, 6 bands): from 8 s (102 irreducible k-points) to 14 s (1,586 irreducible k-points) on 4 vCPUs (AMD EPYC), summing to 43 s.", "Together these used 24 vCPU-minutes."]}}